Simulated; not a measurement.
{"formula": "YbS", "space_group": "Fm-3m", "property": "the electronic and static permittivities, Born charges and optical vibrations at Γ", "method": {"name": "the dielectric response, starting from the crystal as relaxed in HSE06", "program": "our DFT code", "run_in": "HSE06", "as_run": ["Our DFT code calculated the response to a field and the vibrations at Γ by perturbation theory in HSE06, for the relaxed crystal."], "by_quantity": ["birefringence: HSE06, of the electrons alone, at long wavelengths; in size", "refractive index: HSE06, of the electrons alone, at long wavelengths"], "in_general": "Perturbation theory gives the electronic permittivity and, except in most magnets, the Born charges. Where it can't take the ground state's functional, another stands in. Harmonic vibrations give the ions' part. Against measurements, r²SCAN's electronic permittivity was typically 5% off (HSE06's 2%), at worst 31% high or 66% low, and the top frequency 3%. Across 120 crystals, r²SCAN's static permittivity was typically 4% off below 20, and 21% above. Our DFT code gives the electrons' response and force constants. A repeat uses VASP. Our own scripts take slopes where runs give only forces or Berry phases, impose symmetry and sum rules, find the modes, and apply Gonze and Lee's formulas."}, "notes": ["Our DFT code calculated the response to a field and the vibrations at Γ by perturbation theory in HSE06, for the relaxed crystal."], "structure": {"cell": {"a": 5.708}, "sites": [["Yb", "4a", 0, 0, 0], ["S", "4b", 0.5, 0.5, 0.5]], "relaxed_in": "HSE06", "starting_structure": "a measured one from the Crystallography Open Database"}, "values": {"electronic_permittivity": 6.25, "static_permittivity": 13.0, "refractive_index": 2.5, "birefringence": 0, "lowest_optical_vibration_at_Γ_in_cm⁻¹": 185, "highest_vibration_at_Γ_without_the_longitudinal_shift_in_cm⁻¹": 185, "highest_vibration_at_Γ_with_the_longitudinal_shift_in_cm⁻¹": 266}, "notes_on_the_results": {"notes": ["Electronic permittivity ε∞, with the ions held: 6.25. Well below the gap and above the vibrations, the mean gives a refractive index of 2.500.", "Born charges in e, as means over directions: Yb +2.42, S −2.42.", "Static permittivity, with the ions free and the cell held: 13.0. The ions' part comes from the vibration at 185 cm⁻¹, whose kinetic energy is 84% S and 16% Yb.", "Optical vibrations at Γ, without the longitudinal shift, in cm⁻¹: 185* (×3). Those marked * are infrared-active. With the field that a long polar wave brings, the highest frequency in any direction is 266 cm⁻¹."]}, "run_times": {"this_calculation": ["Our DFT code, HSE06 DFPT Γ-point phonons with their ground state (2 atoms, 9×9×9 k-mesh): 77 s on 16 vCPUs (AMD EPYC).", "Our DFT code, HSE06 single point (2 atoms, 6×6×6 k-mesh): 53 s on 16 vCPUs (Intel Xeon).", "Our DFT code, HSE06 DFPT permittivity and Born charges with their ground state (2 atoms, 6×6×6 k-mesh, 6×6×6 k-mesh for the field's response in a reduced basis, 3×3×3 k-mesh for the exact exchange in that response): 32 s on 16 vCPUs (Intel Xeon).", "Together these used 43 vCPU-minutes."]}}